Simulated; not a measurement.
{"formula": "CuMnWO6", "space_group": "P4_2nm", "property": "band gap and magnetic moments under pressure", "method": {"name": "r²SCAN+U (U = 1.7 eV on Mn and 3 eV on W), from cells of slightly less and more volume with the shape and atoms relaxed, at 0 K", "program": "dft", "known_error": "In our tests of r²SCAN on nine mostly stiff crystals without moments, the gap's dE/d ln V was on average 1.0 eV from the measured one and its dE/dP 7 meV per GPa, though a soft crystal's error per GPa can be many times that, and those tests say nothing of a magnet's slopes."}, "notes": ["The slopes leave out spin–orbit coupling, which can change them.", "The remaining notes are on the crystal's structure and ground state.", "r²SCAN binds monovalent Cu in oxides too weakly against divalent Cu and the metal, by about 0.1 eV for each Cu atom in our test against measurement. So it makes Cu₂O unstable against CuO and Cu, though the real one is stable.", "r²SCAN+U can choose the wrong magnetic order, or give one to a crystal that really has none."], "caution": "Some of these results are doubtful; see the notes after them.", "structure": {"cell": {"a": 4.594, "c": 8.765}, "sites": [["Cu", "2a", 0, 0, 0], ["Mn", "2a", 0, 0, 0.331], ["W", "2a", 0, 0, 0.6667], ["O", "4c", 0.1847, 0.1847, 0.4968], ["O", "4c", 0.201, 0.201, 0.1705], ["O", "4c", 0.206, 0.206, 0.8218]], "relaxed_in": "r²SCAN+U (U = 1.7 eV on Mn and 3 eV on W)", "starting_structure": "a calculated one from the Alexandria database"}, "values": {"gap_slope_with_pressure_meV_per_GPa": -4.2, "gap_slope_with_log_volume_eV": 0.85, "least_direct_gap_slope_with_log_volume_eV": 0.75, "log_moment_slope_with_log_volume": 0.64, "hydrostatic_bulk_modulus_GPa": 205}, "ground_state": {"method": "r²SCAN+U", "program": "dft", "energy_above_hull_meV_per_atom": 56, "band_gap_eV": 0.14, "band_gap_with_spin_orbit_eV": 0.13, "magnetic_order": "ferrimagnetic"}, "notes_on_the_results": {"notes": ["With 1% less and more volume (steps of 0.01 in ln V), and the shape and atoms relaxed, in the same magnetic order, the pressure changes by +2.10 and −2.00 GPa, which is a bulk modulus of 205 GPa. Each 1% of volume changes a by 0.39% and c by 0.23%.", "The r²SCAN+U gap changes by −9 meV when squeezed and by +8 meV when stretched, so dE/d ln V is 0.85 eV and dE/dP is −4.2 meV per GPa.", "The least direct gap changes by −8 meV when squeezed and by +7 meV when stretched, so its dE/d ln V is 0.75 eV and its dE/dP is −3.6 meV per GPa.", "The integral of the spin density's size, which is 0.52 μB per atom, changes by −0.63% when squeezed and by +0.66% when stretched, so d ln m/d ln V is 0.64. The net moment doesn't change.", "Its elastic constants didn't settle whether the structure is mechanically stable, and these results are for it with its symmetry kept.", "A slope of under 1 eV in the volume is within the method's error, so even its sign is unsure.", "The remaining notes are on the crystal's structure and ground state.", "The crystal has moments on Cu, which has no U, and in our tests on such compounds so narrow a gap in r²SCAN+U was typically a seventh of HSE06's."]}, "run_times": {"this_property": ["r²SCAN+U relaxation in a fixed cell, 5 runs (18 atoms, 192 k-points, spin-polarised): from 21 s (4 steps) to 49 s (6 steps) on 16 vCPUs, summing to 2.6 min.", "r²SCAN+U single point with band energies, 3 runs (18 atoms, 192 k-points, bands at 79 k-points, spin-polarised): 21 to 42 s each on 16 vCPUs (AMD EPYC), summing to 90 s.", "Together these used 66 vCPU-minutes."]}}